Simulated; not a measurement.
{"material": "amorphous Ge₂₃Se₆₈Te₉", "family": "infrared chalcogenide glasses", "design": {"base": "Se", "second": "Te", "second_percent": 9, "third": "Ge", "third_percent": 23, "fourth": null, "fourth_percent": 0}, "nominal_atomic_percent": {"Ge": 23.0, "Se": 68.0, "Te": 9.0}, "method": "One cell of this glass, which learned potentials quenched from the melt and DFT then relaxed. One cell's values scatter about the glass's. The melts were cooled under a load, which was chosen to bring six trial glasses near their measured densities. So fast a quench leaves more disorder than a real glass has, and the composition may really crystallise or unmix. VASP then calculated the cells in r²SCAN+rVV10 at one k-point, without spin. A cell counts as relaxed if no force is over 0.15 eV/Å. A learned potential proposes how the ions follow a strain or a field, and directions in which it slides are pinned. That can leave one cell's modulus a fifth too high. The moduli are Voigt's averages, an upper bound. Neighbours are counted within 0.4 Å of the sum of their covalent radii but not across four-membered rings, and their means are over the atoms. The mean bond length averages each kind of bond's median. The formation energy is from the elements' crystals and molecules, whose runs had their own cutoff and k-meshes, with no correction. The electrons' responses are plain r²SCAN's. The spectrum is of independent electrons on a finer mesh, with the empty bands raised by HSE06's shift. Tauc's line is fitted where α is 100,000 to 400,000 per cm. The index is at 1550 nm, from that spectrum alone. The index leaves out the defects' absorption, below the Tauc gap or under 0.25 eV in r²SCAN. A nearly gapless cell's index can be a fifth from the others'.", "check_against_measurements": {"summary": "Against measurements on chalcogenide films and glasses, this method's mean error, and its root-mean-square error in a change, were: density 3% low and 4% (32 cases, and 1 with no value); Young's modulus 14% low and 20% (32 cases); index 7% high and 11% (18 cases); dielectric constant κ 4% high and 24% (8 cases, and 2 with no value); Tauc gap 22% low and 29% (27 cases). Over amorphous materials of all sorts, they were 1% high and 2% for 50 bond lengths, and 1% high and 13% for 53 coordination numbers. Between like materials the Tauc gap did no better than predicting no change. There were too few cases to judge dielectric constant κ. No formation energy or thermal conductivity was compared.", "properties": {"density": {"bar": "met", "least_change_taken_as_resolved": "10%"}, "Young's modulus": {"bar": "missed, with an error in a change of 20%, against a bar of 13% and 44% for predicting no change", "least_change_taken_as_resolved": "22%"}, "refractive index": {"bar": "missed, with an error in a change of 11%, against a bar of 3.5% and 22% for predicting no change", "least_change_taken_as_resolved": "13%"}, "mean bond length": {"bar": "missed, with an error in a change of 2.7% among films, against a bar of 2% and 22% for predicting no change", "least_change_taken_as_resolved": "4%"}, "mean coordination number": {"bar": "missed, with an error in a change of 13% (15% among films), against a bar of 10% and 69% for predicting no change", "least_change_taken_as_resolved": "17%"}}, "failed": {"Tauc gap, between like materials": "an error in a change of 29%, against a bar of 9% and 24% for predicting no change"}}, "atoms_in_the_cell": {"Ge": 23, "Se": 68, "Te": 9}, "density_g_per_cm3": 4.267, "youngs_modulus_gpa": 11.57, "mean_coordination": 2.46, "mean_bond_length_angstrom": 2.402, "formation_energy_ev_per_atom": -0.115, "static_dielectric_constant": 8.257, "refractive_index": 2.538, "tauc_gap_ev": 1.573, "bulk_modulus_gpa": 10.848, "shear_modulus_gpa": 4.375, "electronic_dielectric_constant": 6.324, "hse06_gap_between_levels_at_gamma_ev": 1.444, "failures": [], "structure_from_the_learned_potential": {"cubic_cell_side_angstrom": 14.628, "positions_angstrom": {"Ge": [[11.506, 11.669, 4.524], [13.934, 1.28, 0.749], [0.246, 3.364, 5.714], [14.387, 6.328, 5.258], [9.368, 6.556, 14.172], [2.671, 1.205, 14.359], [9.254, 5.179, 6.263], [11.575, 8.138, 6.577], [0.357, 9.331, 11.511], [7.387, 7.664, 12.074], [2.104, 8.357, 3.419], [10.895, 11.175, 1.118], [3.3, 14.409, 11.049], [12.49, 9.366, 9.869], [8.343, 13.819, 0.001], [1.52, 7.783, 0.04], [8.146, 12.113, 3.132], [10.564, 12.435, 12.931], [11.349, 3.697, 0.627], [7.571, 2.665, 6.622], [3.389, 10.723, 10.586], [10.116, 11.449, 7.939], [6.019, 1.377, 12.954]], "Se": [[10.284, 6.651, 7.869], [7.551, 4.344, 11.165], [0.971, 5.901, 13.414], [9.904, 2.875, 6.274], [10.282, 2.482, 10.913], [0.051, 4.604, 3.691], [12.903, 1.223, 2.919], [12.29, 7.265, 4.537], [7.331, 3.076, 2.948], [4.836, 1.973, 0.294], [6.548, 9.028, 4.398], [5.409, 13.895, 12.025], [7.12, 8.37, 6.537], [13.291, 7.664, 11.337], [13.428, 8.988, 7.708], [10.756, 13.599, 0.542], [7.108, 4.906, 7.236], [6.409, 11.396, 4.584], [7.124, 5.378, 3.353], [10.996, 2.62, 2.719], [13.153, 12.372, 6.026], [6.932, 13.723, 1.865], [10.176, 9.867, 9.742], [12.39, 2.144, 13.787], [9.277, 6.043, 4.035], [5.899, 2.713, 10.996], [0.225, 7.992, 2.017], [6.939, 1.137, 8.309], [9.687, 7.06, 11.847], [10.118, 10.047, 5.839], [12.59, 5.728, 0.328], [3.934, 9.979, 7.094], [13.72, 11.196, 10.701], [11.622, 10.427, 13.634], [9.138, 4.245, 14.601], [1.258, 2.625, 0.972], [1.431, 7.974, 5.627], [12.644, 10.821, 2.658], [3.079, 10.495, 3.215], [9.954, 13.377, 4.061], [8.867, 10.236, 1.872], [8.301, 1.327, 13.667], [6.825, 9.769, 11.139], [1.963, 12.489, 11.35], [11.626, 13.288, 7.625], [1.2, 11.789, 3.944], [11.034, 7.344, 1.048], [11.57, 13.555, 11.151], [8.203, 12.12, 12.998], [2.448, 2.408, 5.648], [13.317, 1.625, 6.146], [7.186, 7.448, 14.433], [3.856, 7.763, 0.594], [14.47, 5.112, 7.294], [2.366, 13.633, 0.568], [7.89, 12.051, 8.413], [4.971, 7.927, 7.445], [3.707, 6.756, 2.714], [2.396, 5.722, 9.936], [6.128, 6.213, 10.708], [2.098, 1.538, 12.075], [1.994, 8.956, 9.843], [2.668, 3.433, 9.323], [3.413, 0.286, 8.709], [6.247, 1.986, 4.75], [1.278, 9.904, 13.604], [4.709, 11.429, 8.753], [4.859, 10.141, 12.409]], "Te": [[3.809, 3.951, 7.118], [7.064, 13.73, 6.675], [14.543, 13.515, 14.527], [2.079, 13.873, 5.09], [9.618, 0.227, 9.973], [1.482, 13.431, 7.803], [3.356, 5.893, 12.256], [13.699, 1.598, 8.692], [12.076, 3.67, 9.471]]}}, "structure_relaxed_by_dft": {"cubic_cell_side_angstrom": 14.715, "positions_angstrom": {"Ge": [[11.708, 11.402, 4.65], [14.089, 1.462, 0.725], [0.067, 3.312, 5.726], [14.277, 6.316, 5.381], [9.415, 6.689, 14.407], [2.7, 1.079, 14.372], [8.993, 5.269, 6.38], [11.39, 8.038, 6.793], [0.456, 9.325, 11.57], [7.509, 7.692, 12.184], [1.998, 8.376, 3.487], [11.603, 11.761, 1.405], [3.377, 14.351, 11.023], [12.554, 9.308, 10.1], [8.521, 14.225, 14.549], [1.569, 7.76, 0.037], [8.514, 12.249, 2.914], [10.771, 12.66, 13.085], [11.489, 3.939, 0.702], [7.482, 2.622, 6.702], [3.509, 10.648, 10.612], [10.318, 11.392, 8.184], [5.933, 1.396, 12.809]], "Se": [[9.8, 6.805, 8.034], [7.476, 4.288, 11.045], [1.01, 5.838, 13.517], [9.8, 3.01, 6.424], [10.461, 2.566, 11.083], [14.612, 4.662, 3.745], [13.128, 1.475, 2.924], [12.008, 6.896, 4.845], [7.394, 2.894, 3.016], [4.878, 1.781, 0.181], [7.056, 9.178, 4.162], [5.531, 13.937, 11.915], [6.825, 8.578, 6.401], [13.45, 7.678, 11.599], [13.326, 8.698, 7.914], [10.863, 14.356, 0.111], [6.797, 4.847, 7.199], [6.667, 11.517, 4.278], [6.927, 5.168, 3.378], [11.127, 2.692, 2.685], [13.358, 12.071, 6.201], [7.349, 14.097, 1.88], [10.243, 9.812, 10.014], [12.777, 2.67, 13.881], [8.992, 6.022, 4.087], [5.58, 2.896, 10.981], [0.217, 7.95, 1.975], [6.858, 1.053, 8.369], [9.811, 7.071, 12.072], [10.114, 10.067, 6.101], [12.59, 6.039, 0.44], [3.727, 10.489, 6.91], [13.932, 11.149, 10.634], [11.977, 10.796, 13.791], [9.243, 4.358, 0.11], [1.443, 2.585, 0.968], [1.065, 8.143, 5.64], [12.769, 10.09, 3.108], [3.04, 10.505, 3.398], [10.344, 13.281, 4.12], [9.303, 10.611, 1.516], [8.16, 1.604, 13.502], [7.011, 9.838, 11.278], [2.079, 12.412, 11.408], [11.953, 13.091, 7.779], [1.153, 11.865, 3.969], [11.0, 7.611, 1.19], [11.652, 13.534, 11.052], [8.377, 12.422, 13.036], [2.26, 2.338, 5.682], [13.227, 1.563, 6.24], [7.178, 7.476, 14.528], [3.863, 7.808, 0.724], [14.534, 5.042, 7.366], [2.229, 13.636, 0.507], [8.146, 12.222, 8.671], [4.526, 8.27, 6.714], [3.673, 6.807, 2.845], [2.431, 5.762, 9.955], [6.278, 6.318, 10.706], [2.151, 1.384, 12.061], [2.109, 8.86, 9.914], [2.619, 3.441, 9.341], [3.425, 0.192, 8.698], [6.27, 1.816, 4.795], [1.474, 9.883, 13.632], [4.867, 11.285, 8.78], [5.004, 10.216, 12.46]], "Te": [[3.633, 3.945, 7.06], [7.338, 13.75, 6.793], [14.487, 13.728, 14.569], [2.008, 13.898, 5.198], [9.807, 0.333, 10.1], [1.423, 13.473, 7.912], [3.329, 5.813, 12.306], [13.751, 1.658, 8.731], [12.143, 3.739, 9.489]]}}, "run_times": ["melt and quench on a learned NEP in LAMMPS, and an anneal on PET-MAD-S 1.6, 6 runs (100 atoms): 855 to 1,400 s each on 4 vCPUs (AMD EPYC).", "r²SCAN+rVV10 relaxation in VASP, 6 runs (100 atoms): 320 to 1,471 s each on 16 vCPUs (AMD EPYC, Intel Xeon).", "r²SCAN response to a field in VASP, 4 runs (100 atoms): 1,056 to 2,818 s each on 16 vCPUs (AMD EPYC, Intel Xeon).", "r²SCAN+rVV10 force constants in VASP, 4 runs (100 atoms): 448 to 654 s each on 16 vCPUs (AMD EPYC).", "r²SCAN+rVV10 elastic constants in VASP, 6 runs (100 atoms): 786 to 1,167 s each on 16 vCPUs (AMD EPYC).", "HSE06 levels in VASP, 4 runs (100 atoms): 149 to 226 s each on 16 vCPUs (AMD EPYC).", "r²SCAN optical spectrum in VASP, 4 runs (100 atoms): 442 to 784 s each on 16 vCPUs (AMD EPYC)."]}